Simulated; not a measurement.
{"material": "amorphous Ti₀.₈B₀.₂O₁.₉ on GaN", "family": "amorphous insulators on GaN and silicon carbide", "design": {"channel": "GaN", "host": "Ti", "guest": "B", "share": 0.2, "nitrogen": 0}, "what": "one periodic stack of amorphous Ti₀.₈B₀.₂O₁.₉ and GaN(0001), with two interfaces", "formula": "Ga120Ti32B8H18N120O85", "method": "Quenched from the melt with the learned potential PET-MAD, and partly relaxed in r²SCAN with the channel's inner planes held. The barriers use this stack's line-up, HSE06 edges for the channel, and dielectric-dependent PBE0 edges for the vibrating glass. The channel is two mirrored halves, whose backs are capped with hydrogen and face each other across a gap.", "check_against_measurements": {"summary": "Barriers for holes were compared with 18 photoemission values from three groups, mostly of simple oxides on GaN. A change of insulator within one group's values was 0.63 eV off, against 1.03 eV for predicting no change, but among the metal oxides alone it was hardly better than predicting no change. Barriers for electrons failed the same check (1.6 eV off, no better than no change), and oxynitrides, the interface's own dipole and the other properties are unchecked.", "properties": {"barrier for holes": {"bar": "missed, with an error in a change of 0.63 eV, where 0.5 was allowed and predicting no change gives 1.03", "least_change_taken_as_resolved": "0.65 eV"}}, "failed": {"barrier for electrons": "an error in a change of 1.63 eV, against a bar of 0.50 and 1.60 for predicting no change"}}, "known_limit": "Against 12 measured cases on GaN and SiC, ten of this method's conduction edges were within about 0.8 eV, as often high as low. MgO's was about 3 eV too low, and that of an oxide of Al and Ti 1.5 eV too high. So a change in the barrier for electrons between insulators was no better than predicting none.", "caveats": ["By our own rule, a cell is partly crystallised if its cations' strongest Bragg peak is over half a perfect crystal's. Glassy ones have 0.15 to 0.4 of it, and some lie between.", "The hybrid's gaps of these glasses can miss those of real films by about 2 eV either way. Silica's is 9.9 eV against a measured 8.9 (Afanas'ev and Stesmans, 2000), and MgO's barriers on GaN are 2.3 eV for holes and 0.1 for electrons, against a measured 1.2 and 2.8 (Supardan and colleagues, 2019)."], "against_photoemission": "This very pair wasn't compared. In the check's TiO₂ on GaN, the insulator's conduction edge over the channel's valence edge is 0.53 eV above one group's measured value, and the barrier for holes is 0.34 eV above one group's measured value. This design may miss by another amount.", "quench_ps": 13.8, "partly_crystallised": false, "strongest_bragg_peak_of_the_cations": 0.233, "barriers_ev": {"electrons": 1.144, "holes": 0.928}, "r2scan_gap_at_one_k_point_ev": 2.414, "largest_force_left_ev_angstrom": 0.138, "structure_from_learned_potential": {"lattice_angstrom": [[9.567, 5.524, 0.0], [-9.567, 5.524, 0.0], [0.0, 0.0, 46.042]], "sites_fractional": [["Ga", 0.9948, 0.4999, 0.6085], ["Ga", 0.1624, 0.835, 0.6078], ["Ga", 0.9946, 0.0014, 0.6078], ["Ga", 0.1538, 0.331, 0.6121], ["Ga", 0.328, 0.6718, 0.6108], ["Ga", 0.3284, 0.1664, 0.6061], ["Ga", 0.4983, 0.5012, 0.6097], ["Ga", 0.6651, 0.8354, 0.6097], ["Ga", 0.4953, 0.0007, 0.609], ["Ga", 0.6595, 0.3335, 0.6082], ["Ga", 0.8274, 0.6699, 0.6084], ["Ga", 0.827, 0.1709, 0.6085], ["N", 0.16, 0.6664, 0.5951], ["N", 0.3303, 0.9992, 0.5941], ["N", 0.1592, 0.17, 0.5953], ["N", 0.3259, 0.4998, 0.5988], ["N", 0.4986, 0.8344, 0.5962], ["N", 0.4939, 0.3337, 0.5943], ["N", 0.6616, 0.6685, 0.5943], ["N", 0.83, 0.0053, 0.5953], ["N", 0.6605, 0.1676, 0.5945], ["N", 0.8288, 0.503, 0.5961], ["N", 0.9949, 0.8344, 0.5945], ["N", 0.9956, 0.3356, 0.5946], ["Ga", 0.166, 0.6664, 0.553], ["Ga", 0.3335, 0.9996, 0.5523], ["Ga", 0.165, 0.1675, 0.5529], ["Ga", 0.3318, 0.4996, 0.5545], ["Ga", 0.5002, 0.8334, 0.5535], ["Ga", 0.4996, 0.3339, 0.5525], ["Ga", 0.6659, 0.6669, 0.5527], ["Ga", 0.8327, 0.0008, 0.5529], ["Ga", 0.6659, 0.1666, 0.5527], ["Ga", 0.8331, 0.5006, 0.5531], ["Ga", 0.9994, 0.8333, 0.5525], ["Ga", 1.0, 0.3335, 0.5529], ["N", 0.0, 0.5, 0.5391], ["N", 0.1667, 0.8333, 0.5391], ["N", 0.0, 0.0, 0.5391], ["N", 0.1667, 0.3333, 0.5391], ["N", 0.3333, 0.6667, 0.5391], ["N", 0.3333, 0.1667, 0.5391], ["N", 0.5, 0.5, 0.5391], ["N", 0.6667, 0.8333, 0.5391], ["N", 0.5, 0.0, 0.5391], ["N", 0.6667, 0.3333, 0.5391], ["N", 0.8333, 0.6667, 0.5391], ["N", 0.8333, 0.1667, 0.5391], ["Ga", 0.0, 0.5, 0.4966], ["Ga", 0.1667, 0.8333, 0.4966], ["Ga", 0.0, 0.0, 0.4966], ["Ga", 0.1667, 0.3333, 0.4966], ["Ga", 0.3333, 0.6667, 0.4966], ["Ga", 0.3333, 0.1667, 0.4966], ["Ga", 0.5, 0.5, 0.4966], ["Ga", 0.6667, 0.8333, 0.4966], ["Ga", 0.5, 0.0, 0.4966], ["Ga", 0.6667, 0.3333, 0.4966], ["Ga", 0.8333, 0.6667, 0.4966], ["Ga", 0.8333, 0.1667, 0.4966], ["N", 0.1667, 0.6667, 0.4827], ["N", 0.3333, 1.0, 0.4827], ["N", 0.1667, 0.1667, 0.4827], ["N", 0.3333, 0.5, 0.4827], ["N", 0.5, 0.8333, 0.4827], ["N", 0.5, 0.3333, 0.4827], ["N", 0.6667, 0.6667, 0.4827], ["N", 0.8333, 1.0, 0.4827], ["N", 0.6667, 0.1667, 0.4827], ["N", 0.8333, 0.5, 0.4827], ["N", 0.0, 0.8333, 0.4827], ["N", 1.0, 0.3333, 0.4827], ["Ga", 0.1667, 0.6667, 0.4402], ["Ga", 0.3333, 1.0, 0.4402], ["Ga", 0.1667, 0.1667, 0.4402], ["Ga", 0.3333, 0.5, 0.4402], ["Ga", 0.5, 0.8333, 0.4402], ["Ga", 0.5, 0.3333, 0.4402], ["Ga", 0.6667, 0.6667, 0.4402], ["Ga", 0.8333, 1.0, 0.4402], ["Ga", 0.6667, 0.1667, 0.4402], ["Ga", 0.8333, 0.5, 0.4402], ["Ga", 0.0, 0.8333, 0.4402], ["Ga", 1.0, 0.3333, 0.4402], ["N", 0.0, 0.5, 0.4263], ["N", 0.1667, 0.8333, 0.4263], ["N", 0.0, 0.0, 0.4263], ["N", 0.1667, 0.3333, 0.4263], ["N", 0.3333, 0.6667, 0.4263], ["N", 0.3333, 0.1667, 0.4263], ["N", 0.5, 0.5, 0.4263], ["N", 0.6667, 0.8333, 0.4263], ["N", 0.5, 0.0, 0.4263], ["N", 0.6667, 0.3333, 0.4263], ["N", 0.8333, 0.6667, 0.4263], ["N", 0.8333, 0.1667, 0.4263], ["Ga", 0.0, 0.5, 0.3838], ["Ga", 0.1667, 0.8333, 0.3838], ["Ga", 0.0, 0.0, 0.3838], ["Ga", 0.1667, 0.3333, 0.3838], ["Ga", 0.3333, 0.6667, 0.3838], ["Ga", 0.3333, 0.1667, 0.3838], ["Ga", 0.5, 0.5, 0.3838], ["Ga", 0.6667, 0.8333, 0.3838], ["Ga", 0.5, 0.0, 0.3838], ["Ga", 0.6667, 0.3333, 0.3838], ["Ga", 0.8333, 0.6667, 0.3838], ["Ga", 0.8333, 0.1667, 0.3838], ["N", 0.1667, 0.6667, 0.3699], ["N", 0.3333, 1.0, 0.3699], ["N", 0.1667, 0.1667, 0.3699], ["N", 0.3333, 0.5, 0.3699], ["N", 0.5, 0.8333, 0.3699], ["N", 0.5, 0.3333, 0.3699], ["N", 0.6667, 0.6667, 0.3699], ["N", 0.8333, 1.0, 0.3699], ["N", 0.6667, 0.1667, 0.3699], ["N", 0.8333, 0.5, 0.3699], ["N", 0.0, 0.8333, 0.3699], ["N", 1.0, 0.3333, 0.3699], ["H", 0.3333, 1.0, 0.3477], ["H", 0.1667, 0.1667, 0.3477], ["H", 0.3333, 0.5, 0.3477], ["H", 0.5, 0.8333, 0.3477], ["H", 0.6667, 0.6667, 0.3477], ["H", 0.6667, 0.1667, 0.3477], ["H", 0.8333, 0.5, 0.3477], ["H", 0.0, 0.8333, 0.3477], ["H", 1.0, 0.3333, 0.3477], ["Ga", 0.997, 0.4978, 0.0055], ["Ga", 0.1615, 0.8289, 0.9994], ["Ga", 0.0019, 0.0007, 0.9998], ["Ga", 0.166, 0.3356, 1.0], ["Ga", 0.3393, 0.6787, 0.0014], ["Ga", 0.3326, 0.1666, 0.9971], ["Ga", 0.498, 0.4944, 0.9983], ["Ga", 0.6726, 0.8372, 0.9998], ["Ga", 0.4907, 0.9829, 0.0017], ["Ga", 0.6597, 0.3254, 0.0006], ["Ga", 0.8325, 0.6614, 0.9983], ["Ga", 0.8312, 0.1634, 0.003], ["N", 0.1678, 0.6683, 0.0147], ["N", 0.3294, 0.9968, 0.0124], ["N", 0.1689, 0.1696, 0.0131], ["N", 0.335, 0.506, 0.012], ["N", 0.5085, 0.8314, 0.0169], ["N", 0.4945, 0.3288, 0.0145], ["N", 0.6667, 0.6646, 0.0114], ["N", 0.8384, 0.0002, 0.015], ["N", 0.6581, 0.1561, 0.0138], ["N", 0.8258, 0.4942, 0.0148], ["N", 0.9965, 0.8296, 0.0136], ["N", 0.9988, 0.3312, 0.016], ["Ga", 0.1679, 0.6682, 0.0571], ["Ga", 0.3326, 0.0005, 0.0557], ["Ga", 0.1675, 0.167, 0.0557], ["Ga", 0.3342, 0.5009, 0.0556], ["Ga", 0.5018, 0.8333, 0.0579], ["Ga", 0.4984, 0.3324, 0.0562], ["Ga", 0.6666, 0.6661, 0.0552], ["Ga", 0.8342, 0.9995, 0.0568], ["Ga", 0.6653, 0.1654, 0.0565], ["Ga", 0.831, 0.4995, 0.0569], ["Ga", 0.9992, 0.8326, 0.056], ["Ga", 0.0005, 0.3325, 0.0576], ["N", 0.0, 0.5, 0.0703], ["N", 0.1667, 0.8333, 0.0703], ["N", 0.0, 0.0, 0.0703], ["N", 0.1667, 0.3333, 0.0703], ["N", 0.3333, 0.6667, 0.0703], ["N", 0.3333, 0.1667, 0.0703], ["N", 0.5, 0.5, 0.0703], ["N", 0.6667, 0.8333, 0.0703], ["N", 0.5, 0.0, 0.0703], ["N", 0.6667, 0.3333, 0.0703], ["N", 0.8333, 0.6667, 0.0703], ["N", 0.8333, 0.1667, 0.0703], ["Ga", 0.0, 0.5, 0.1128], ["Ga", 0.1667, 0.8333, 0.1128], ["Ga", 0.0, 0.0, 0.1128], ["Ga", 0.1667, 0.3333, 0.1128], ["Ga", 0.3333, 0.6667, 0.1128], ["Ga", 0.3333, 0.1667, 0.1128], ["Ga", 0.5, 0.5, 0.1128], ["Ga", 0.6667, 0.8333, 0.1128], ["Ga", 0.5, 0.0, 0.1128], ["Ga", 0.6667, 0.3333, 0.1128], ["Ga", 0.8333, 0.6667, 0.1128], ["Ga", 0.8333, 0.1667, 0.1128], ["N", 0.1667, 0.6667, 0.1267], ["N", 0.3333, 1.0, 0.1267], ["N", 0.1667, 0.1667, 0.1267], ["N", 0.3333, 0.5, 0.1267], ["N", 0.5, 0.8333, 0.1267], ["N", 0.5, 0.3333, 0.1267], ["N", 0.6667, 0.6667, 0.1267], ["N", 0.8333, 1.0, 0.1267], ["N", 0.6667, 0.1667, 0.1267], ["N", 0.8333, 0.5, 0.1267], ["N", 0.0, 0.8333, 0.1267], ["N", 1.0, 0.3333, 0.1267], ["Ga", 0.1667, 0.6667, 0.1692], ["Ga", 0.3333, 1.0, 0.1692], ["Ga", 0.1667, 0.1667, 0.1692], ["Ga", 0.3333, 0.5, 0.1692], ["Ga", 0.5, 0.8333, 0.1692], ["Ga", 0.5, 0.3333, 0.1692], ["Ga", 0.6667, 0.6667, 0.1692], ["Ga", 0.8333, 1.0, 0.1692], ["Ga", 0.6667, 0.1667, 0.1692], ["Ga", 0.8333, 0.5, 0.1692], ["Ga", 0.0, 0.8333, 0.1692], ["Ga", 1.0, 0.3333, 0.1692], ["N", 0.0, 0.5, 0.1831], ["N", 0.1667, 0.8333, 0.1831], ["N", 0.0, 0.0, 0.1831], ["N", 0.1667, 0.3333, 0.1831], ["N", 0.3333, 0.6667, 0.1831], ["N", 0.3333, 0.1667, 0.1831], ["N", 0.5, 0.5, 0.1831], ["N", 0.6667, 0.8333, 0.1831], ["N", 0.5, 0.0, 0.1831], ["N", 0.6667, 0.3333, 0.1831], ["N", 0.8333, 0.6667, 0.1831], ["N", 0.8333, 0.1667, 0.1831], ["Ga", 0.0, 0.5, 0.2256], ["Ga", 0.1667, 0.8333, 0.2256], ["Ga", 0.0, 0.0, 0.2256], ["Ga", 0.1667, 0.3333, 0.2256], ["Ga", 0.3333, 0.6667, 0.2256], ["Ga", 0.3333, 0.1667, 0.2256], ["Ga", 0.5, 0.5, 0.2256], ["Ga", 0.6667, 0.8333, 0.2256], ["Ga", 0.5, 0.0, 0.2256], ["Ga", 0.6667, 0.3333, 0.2256], ["Ga", 0.8333, 0.6667, 0.2256], ["Ga", 0.8333, 0.1667, 0.2256], ["N", 0.1667, 0.6667, 0.2395], ["N", 0.3333, 1.0, 0.2395], ["N", 0.1667, 0.1667, 0.2395], ["N", 0.3333, 0.5, 0.2395], ["N", 0.5, 0.8333, 0.2395], ["N", 0.5, 0.3333, 0.2395], ["N", 0.6667, 0.6667, 0.2395], ["N", 0.8333, 1.0, 0.2395], ["N", 0.6667, 0.1667, 0.2395], ["N", 0.8333, 0.5, 0.2395], ["N", 0.0, 0.8333, 0.2395], ["N", 1.0, 0.3333, 0.2395], ["H", 0.3333, 1.0, 0.2617], ["H", 0.1667, 0.1667, 0.2617], ["H", 0.3333, 0.5, 0.2617], ["H", 0.5, 0.8333, 0.2617], ["H", 0.6667, 0.6667, 0.2617], ["H", 0.6667, 0.1667, 0.2617], ["H", 0.8333, 0.5, 0.2617], ["H", 0.0, 0.8333, 0.2617], ["H", 1.0, 0.3333, 0.2617], ["Ti", 0.3067, 0.6126, 0.7245], ["O", 0.9638, 0.3382, 0.8555], ["Ti", 0.9922, 0.6334, 0.941], ["O", 0.5339, 0.5976, 0.8889], ["Ti", 0.6246, 0.1734, 0.6695], ["O", 0.5803, 0.2928, 0.7735], ["O", 0.0915, 0.6418, 0.6864], ["B", 0.8551, 0.7278, 0.7471], ["O", 0.3165, 0.1442, 0.9564], ["O", 0.3411, 0.4183, 0.8446], ["O", 0.9716, 0.9517, 0.6493], ["O", 0.1999, 0.166, 0.6949], ["Ti", 0.23, 0.9842, 0.8297], ["Ti", 0.5183, 0.3348, 0.9381], ["Ti", 0.2547, 0.7085, 0.8249], ["Ti", 0.4673, 0.108, 0.7804], ["Ti", 0.1513, 0.988, 0.94], ["O", 0.3846, 0.9419, 0.9276], ["Ti", 0.423, 0.5309, 0.8133], ["O", 0.0899, 0.958, 0.9039], ["O", 0.8242, 0.2142, 0.6475], ["O", 0.3864, 0.0481, 0.746], ["O", 0.7966, 0.9134, 0.8479], ["O", 0.8455, 0.5174, 0.6819], ["O", 0.0496, 0.9083, 0.8431], ["O", 0.426, 0.9918, 0.8156], ["O", 0.6471, 0.1091, 0.7784], ["O", 0.2296, 0.8414, 0.852], ["O", 0.3126, 0.13, 0.7966], ["O", 0.0805, 0.2983, 0.6509], ["O", 0.2407, 0.6261, 0.8612], ["O", 0.0842, 0.7063, 0.903], ["Ti", 0.3575, 0.1411, 0.7154], ["O", 0.3943, 0.3081, 0.9006], ["Ti", 0.0333, 0.274, 0.8822], ["O", 0.5562, 0.1224, 0.8569], ["O", 0.5132, 0.1721, 0.9106], ["O", 0.8314, 0.3391, 0.7422], ["Ti", 0.2571, 0.7911, 0.6758], ["O", 0.1427, 0.3525, 0.9608], ["B", 0.9711, 0.5427, 0.6739], ["O", 0.5082, 0.0254, 0.6489], ["O", 0.0185, 0.9987, 0.9601], ["Ti", 0.3702, 0.44, 0.8833], ["O", 0.5969, 0.4999, 0.7058], ["O", 0.2111, 0.3606, 0.7906], ["O", 0.3873, 0.8237, 0.9705], ["O", 0.3198, 0.1265, 0.8543], ["O", 0.8222, 0.7002, 0.6496], ["O", 0.5341, 0.9019, 0.8464], ["Ti", 0.4871, 0.2283, 0.8727], ["Ti", 0.9924, 0.3391, 0.945], ["O", 0.7225, 0.85, 0.6478], ["Ti", 0.0848, 0.3954, 0.7733], ["O", 0.6004, 0.4091, 0.8604], ["O", 0.4582, 0.6127, 0.7403], ["O", 0.2853, 0.1411, 0.6445], ["B", 0.7115, 0.031, 0.7756], ["Ti", 0.1801, 0.5972, 0.898], ["O", 0.6277, 0.0397, 0.9194], ["O", 0.944, 0.0971, 0.7049], ["O", 0.8074, 0.0688, 0.753], ["O", 0.726, 0.6215, 0.7549], ["Ti", 0.1614, 0.0125, 0.6667], ["B", 0.5125, 0.0527, 0.9191], ["O", 0.9665, 0.597, 0.8476], ["O", 0.1766, 0.7993, 0.7978], ["O", 0.9771, 0.7246, 0.75], ["Ti", 0.6691, 0.4999, 0.6713], ["O", 0.5079, 0.2119, 0.6941], ["Ti", 0.1224, 0.2856, 0.6966], ["O", 0.688, 0.8914, 0.9618], ["Ti", 0.5431, 0.5085, 0.7442], ["B", 0.3595, 0.8199, 0.9413], ["O", 0.1174, 0.1019, 0.7597], ["Ti", 0.6386, 0.836, 0.8281], ["Ti", 0.7594, 0.3312, 0.7799], ["O", 0.8571, 0.6447, 0.9583], ["O", 0.9991, 0.5028, 0.9656], ["Ti", 0.848, 0.215, 0.7209], ["O", 0.1586, 0.5776, 0.7516], ["O", 0.1611, 0.8547, 0.6473], ["O", 0.117, 0.5466, 0.8064], ["O", 0.7474, 0.3275, 0.821], ["O", 0.6868, 0.922, 0.7924], ["O", 0.9321, 0.201, 0.9151], ["O", 0.3559, 0.7734, 0.7075], ["Ti", 0.7701, 0.0217, 0.9342], ["O", 0.0443, 0.1325, 0.8687], ["O", 0.5957, 0.6517, 0.8268], ["Ti", 0.6802, 0.5648, 0.884], ["O", 0.2036, 0.4252, 0.8973], ["O", 0.8936, 0.5221, 0.7873], ["O", 0.4621, 0.4453, 0.7834], ["O", 0.3165, 0.7216, 0.6481], ["O", 0.543, 0.505, 0.6476], ["O", 0.0067, 0.4686, 0.9151], ["Ti", 0.0367, 0.7559, 0.8668], ["Ti", 0.9251, 0.9415, 0.8766], ["O", 0.3917, 0.6836, 0.8084], ["O", 0.8414, 0.1844, 0.9633], ["O", 0.9881, 0.4672, 0.6491], ["O", 0.6742, 0.4754, 0.9161], ["O", 0.131, 0.8121, 0.958], ["O", 0.926, 0.3012, 0.7928], ["O", 0.8571, 0.7293, 0.8792], ["O", 0.6523, 0.3356, 0.6483], ["O", 0.8674, 0.8487, 0.7358], ["O", 0.2545, 0.467, 0.699], ["B", 0.8331, 0.8321, 0.6511], ["O", 0.3769, 0.2986, 0.7388], ["Ti", 0.9526, 0.0349, 0.7401], ["Ti", 0.0621, 0.6584, 0.7736], ["Ti", 0.9279, 0.4314, 0.8276], ["O", 0.2531, 0.965, 0.6946], ["O", 0.965, 0.328, 0.6896], ["O", 0.621, 0.2948, 0.9621], ["Ti", 0.2807, 0.2502, 0.7743], ["B", 0.5096, 0.0079, 0.8401], ["O", 0.3059, 0.697, 0.9266], ["B", 0.9593, 0.3187, 0.6586], ["O", 0.8178, 0.9352, 0.9065], ["O", 0.4811, 0.4474, 0.9597], ["O", 0.6905, 0.1234, 0.7007], ["O", 0.064, 0.2974, 0.7383]]}, "structure_after_r2scan": {"lattice_angstrom": [[9.567, 5.524, 0.0], [-9.567, 5.524, 0.0], [0.0, 0.0, 46.042]], "sites_fractional": [["Ga", 0.9995, 0.4989, 0.6086], ["Ga", 0.1661, 0.8335, 0.6083], ["Ga", 0.9993, 0.0013, 0.6085], ["Ga", 0.1595, 0.3307, 0.611], ["Ga", 0.3326, 0.6708, 0.6105], ["Ga", 0.3315, 0.1648, 0.6074], ["Ga", 0.5036, 0.5011, 0.6101], ["Ga", 0.6696, 0.835, 0.6099], ["Ga", 0.4999, 1.0, 0.6093], ["Ga", 0.6631, 0.3322, 0.6086], ["Ga", 0.832, 0.6695, 0.6081], ["Ga", 0.8323, 0.1709, 0.6088], ["N", 0.1642, 0.666, 0.5952], ["N", 0.334, 0.9986, 0.5947], ["N", 0.1638, 0.1683, 0.5955], ["N", 0.3315, 0.4996, 0.5985], ["N", 0.5032, 0.8343, 0.5962], ["N", 0.4971, 0.3319, 0.5949], ["N", 0.6661, 0.6685, 0.5944], ["N", 0.8348, 0.0051, 0.5955], ["N", 0.6652, 0.1675, 0.5948], ["N", 0.8326, 0.502, 0.5963], ["N", 0.9995, 0.8347, 0.5946], ["N", 0.9998, 0.3352, 0.5943], ["Ga", 0.1664, 0.6665, 0.553], ["Ga", 0.3339, 0.9997, 0.5527], ["Ga", 0.1658, 0.1672, 0.553], ["Ga", 0.3329, 0.4998, 0.5544], ["Ga", 0.5009, 0.8336, 0.5535], ["Ga", 0.4998, 0.3335, 0.5528], ["Ga", 0.6664, 0.6671, 0.5528], ["Ga", 0.8334, 0.0008, 0.5531], ["Ga", 0.6664, 0.1666, 0.5528], ["Ga", 0.8335, 0.5005, 0.5532], ["Ga", 0.0, 0.8335, 0.5526], ["Ga", 0.0002, 0.3334, 0.5527], ["N", 0.0, 0.5, 0.5391], ["N", 0.1667, 0.8333, 0.5391], ["N", 0.0, 0.0, 0.5391], ["N", 0.1667, 0.3333, 0.5391], ["N", 0.3333, 0.6667, 0.5391], ["N", 0.3333, 0.1667, 0.5391], ["N", 0.5, 0.5, 0.5391], ["N", 0.6667, 0.8333, 0.5391], ["N", 0.5, 0.0, 0.5391], ["N", 0.6667, 0.3333, 0.5391], ["N", 0.8333, 0.6667, 0.5391], ["N", 0.8333, 0.1667, 0.5391], ["Ga", 0.0, 0.5, 0.4966], ["Ga", 0.1667, 0.8333, 0.4966], ["Ga", 0.0, 0.0, 0.4966], ["Ga", 0.1667, 0.3333, 0.4966], ["Ga", 0.3333, 0.6667, 0.4966], ["Ga", 0.3333, 0.1667, 0.4966], ["Ga", 0.5, 0.5, 0.4966], ["Ga", 0.6667, 0.8333, 0.4966], ["Ga", 0.5, 0.0, 0.4966], ["Ga", 0.6667, 0.3333, 0.4966], ["Ga", 0.8333, 0.6667, 0.4966], ["Ga", 0.8333, 0.1667, 0.4966], ["N", 0.1667, 0.6667, 0.4827], ["N", 0.3333, 1.0, 0.4827], ["N", 0.1667, 0.1667, 0.4827], ["N", 0.3333, 0.5, 0.4827], ["N", 0.5, 0.8333, 0.4827], ["N", 0.5, 0.3333, 0.4827], ["N", 0.6667, 0.6667, 0.4827], ["N", 0.8333, 1.0, 0.4827], ["N", 0.6667, 0.1667, 0.4827], ["N", 0.8333, 0.5, 0.4827], ["N", 0.0, 0.8333, 0.4827], ["N", 1.0, 0.3333, 0.4827], ["Ga", 0.1667, 0.6667, 0.4402], ["Ga", 0.3333, 1.0, 0.4402], ["Ga", 0.1667, 0.1667, 0.4402], ["Ga", 0.3333, 0.5, 0.4402], ["Ga", 0.5, 0.8333, 0.4402], ["Ga", 0.5, 0.3333, 0.4402], ["Ga", 0.6667, 0.6667, 0.4402], ["Ga", 0.8333, 1.0, 0.4402], ["Ga", 0.6667, 0.1667, 0.4402], ["Ga", 0.8333, 0.5, 0.4402], ["Ga", 0.0, 0.8333, 0.4402], ["Ga", 1.0, 0.3333, 0.4402], ["N", 0.0, 0.5, 0.4263], ["N", 0.1667, 0.8333, 0.4263], ["N", 0.0, 0.0, 0.4263], ["N", 0.1667, 0.3333, 0.4263], ["N", 0.3333, 0.6667, 0.4263], ["N", 0.3333, 0.1667, 0.4263], ["N", 0.5, 0.5, 0.4263], ["N", 0.6667, 0.8333, 0.4263], ["N", 0.5, 0.0, 0.4263], ["N", 0.6667, 0.3333, 0.4263], ["N", 0.8333, 0.6667, 0.4263], ["N", 0.8333, 0.1667, 0.4263], ["Ga", 0.0, 0.5, 0.3838], ["Ga", 0.1667, 0.8333, 0.3838], ["Ga", 0.0, 0.0, 0.3838], ["Ga", 0.1667, 0.3333, 0.3838], ["Ga", 0.3333, 0.6667, 0.3838], ["Ga", 0.3333, 0.1667, 0.3838], ["Ga", 0.5, 0.5, 0.3838], ["Ga", 0.6667, 0.8333, 0.3838], ["Ga", 0.5, 0.0, 0.3838], ["Ga", 0.6667, 0.3333, 0.3838], ["Ga", 0.8333, 0.6667, 0.3838], ["Ga", 0.8333, 0.1667, 0.3838], ["N", 0.1667, 0.6667, 0.3699], ["N", 0.3333, 1.0, 0.3699], ["N", 0.1667, 0.1667, 0.3699], ["N", 0.3333, 0.5, 0.3699], ["N", 0.5, 0.8333, 0.3699], ["N", 0.5, 0.3333, 0.3699], ["N", 0.6667, 0.6667, 0.3699], ["N", 0.8333, 1.0, 0.3699], ["N", 0.6667, 0.1667, 0.3699], ["N", 0.8333, 0.5, 0.3699], ["N", 0.0, 0.8333, 0.3699], ["N", 1.0, 0.3333, 0.3699], ["H", 0.3333, 1.0, 0.3477], ["H", 0.1667, 0.1667, 0.3477], ["H", 0.3333, 0.5, 0.3477], ["H", 0.5, 0.8333, 0.3477], ["H", 0.6667, 0.6667, 0.3477], ["H", 0.6667, 0.1667, 0.3477], ["H", 0.8333, 0.5, 0.3477], ["H", 0.0, 0.8333, 0.3477], ["H", 1.0, 0.3333, 0.3477], ["Ga", 0.9968, 0.4987, 0.0016], ["Ga", 0.1635, 0.8298, 0.9983], ["Ga", 0.0006, 0.0021, 0.9996], ["Ga", 0.1687, 0.3379, 0.0007], ["Ga", 0.3421, 0.6797, 0.0008], ["Ga", 0.3312, 0.1626, 0.9982], ["Ga", 0.5058, 0.4976, 0.9976], ["Ga", 0.6747, 0.8371, 0.9994], ["Ga", 0.4916, 0.9828, 0.0013], ["Ga", 0.6634, 0.3274, 0.0014], ["Ga", 0.8354, 0.6667, 0.0014], ["Ga", 0.8327, 0.1639, 0.0019], ["N", 0.1672, 0.6662, 0.0132], ["N", 0.3306, 0.9948, 0.0132], ["N", 0.1686, 0.1702, 0.0133], ["N", 0.3411, 0.5073, 0.0116], ["N", 0.5107, 0.832, 0.0168], ["N", 0.4958, 0.3286, 0.0137], ["N", 0.6678, 0.6659, 0.0129], ["N", 0.8381, 0.0013, 0.0151], ["N", 0.66, 0.1566, 0.0135], ["N", 0.8304, 0.4965, 0.0149], ["N", 0.002, 0.8354, 0.0142], ["N", 0.9995, 0.3347, 0.015], ["Ga", 0.1668, 0.6672, 0.0562], ["Ga", 0.3326, 0.9996, 0.0559], ["Ga", 0.1668, 0.1668, 0.0558], ["Ga", 0.3354, 0.5016, 0.0554], ["Ga", 0.5022, 0.8335, 0.0577], ["Ga", 0.4986, 0.3326, 0.0559], ["Ga", 0.6662, 0.6667, 0.0557], ["Ga", 0.834, 0.9996, 0.0567], ["Ga", 0.6655, 0.1648, 0.0563], ["Ga", 0.8329, 0.4998, 0.0569], ["Ga", 0.0007, 0.8342, 0.0562], ["Ga", 0.0, 0.3336, 0.0569], ["N", 0.0, 0.5, 0.0703], ["N", 0.1667, 0.8333, 0.0703], ["N", 0.0, 0.0, 0.0703], ["N", 0.1667, 0.3333, 0.0703], ["N", 0.3333, 0.6667, 0.0703], ["N", 0.3333, 0.1667, 0.0703], ["N", 0.5, 0.5, 0.0703], ["N", 0.6667, 0.8333, 0.0703], ["N", 0.5, 0.0, 0.0703], ["N", 0.6667, 0.3333, 0.0703], ["N", 0.8333, 0.6667, 0.0703], ["N", 0.8333, 0.1667, 0.0703], ["Ga", 0.0, 0.5, 0.1128], ["Ga", 0.1667, 0.8333, 0.1128], ["Ga", 0.0, 0.0, 0.1128], ["Ga", 0.1667, 0.3333, 0.1128], ["Ga", 0.3333, 0.6667, 0.1128], ["Ga", 0.3333, 0.1667, 0.1128], ["Ga", 0.5, 0.5, 0.1128], ["Ga", 0.6667, 0.8333, 0.1128], ["Ga", 0.5, 0.0, 0.1128], ["Ga", 0.6667, 0.3333, 0.1128], ["Ga", 0.8333, 0.6667, 0.1128], ["Ga", 0.8333, 0.1667, 0.1128], ["N", 0.1667, 0.6667, 0.1267], ["N", 0.3333, 1.0, 0.1267], ["N", 0.1667, 0.1667, 0.1267], ["N", 0.3333, 0.5, 0.1267], ["N", 0.5, 0.8333, 0.1267], ["N", 0.5, 0.3333, 0.1267], ["N", 0.6667, 0.6667, 0.1267], ["N", 0.8333, 1.0, 0.1267], ["N", 0.6667, 0.1667, 0.1267], ["N", 0.8333, 0.5, 0.1267], ["N", 0.0, 0.8333, 0.1267], ["N", 1.0, 0.3333, 0.1267], ["Ga", 0.1667, 0.6667, 0.1692], ["Ga", 0.3333, 1.0, 0.1692], ["Ga", 0.1667, 0.1667, 0.1692], ["Ga", 0.3333, 0.5, 0.1692], ["Ga", 0.5, 0.8333, 0.1692], ["Ga", 0.5, 0.3333, 0.1692], ["Ga", 0.6667, 0.6667, 0.1692], ["Ga", 0.8333, 1.0, 0.1692], ["Ga", 0.6667, 0.1667, 0.1692], ["Ga", 0.8333, 0.5, 0.1692], ["Ga", 0.0, 0.8333, 0.1692], ["Ga", 1.0, 0.3333, 0.1692], ["N", 0.0, 0.5, 0.1831], ["N", 0.1667, 0.8333, 0.1831], ["N", 0.0, 0.0, 0.1831], ["N", 0.1667, 0.3333, 0.1831], ["N", 0.3333, 0.6667, 0.1831], ["N", 0.3333, 0.1667, 0.1831], ["N", 0.5, 0.5, 0.1831], ["N", 0.6667, 0.8333, 0.1831], ["N", 0.5, 0.0, 0.1831], ["N", 0.6667, 0.3333, 0.1831], ["N", 0.8333, 0.6667, 0.1831], ["N", 0.8333, 0.1667, 0.1831], ["Ga", 0.0, 0.5, 0.2256], ["Ga", 0.1667, 0.8333, 0.2256], ["Ga", 0.0, 0.0, 0.2256], ["Ga", 0.1667, 0.3333, 0.2256], ["Ga", 0.3333, 0.6667, 0.2256], ["Ga", 0.3333, 0.1667, 0.2256], ["Ga", 0.5, 0.5, 0.2256], ["Ga", 0.6667, 0.8333, 0.2256], ["Ga", 0.5, 0.0, 0.2256], ["Ga", 0.6667, 0.3333, 0.2256], ["Ga", 0.8333, 0.6667, 0.2256], ["Ga", 0.8333, 0.1667, 0.2256], ["N", 0.1667, 0.6667, 0.2395], ["N", 0.3333, 1.0, 0.2395], ["N", 0.1667, 0.1667, 0.2395], ["N", 0.3333, 0.5, 0.2395], ["N", 0.5, 0.8333, 0.2395], ["N", 0.5, 0.3333, 0.2395], ["N", 0.6667, 0.6667, 0.2395], ["N", 0.8333, 1.0, 0.2395], ["N", 0.6667, 0.1667, 0.2395], ["N", 0.8333, 0.5, 0.2395], ["N", 0.0, 0.8333, 0.2395], ["N", 1.0, 0.3333, 0.2395], ["H", 0.3333, 1.0, 0.2617], ["H", 0.1667, 0.1667, 0.2617], ["H", 0.3333, 0.5, 0.2617], ["H", 0.5, 0.8333, 0.2617], ["H", 0.6667, 0.6667, 0.2617], ["H", 0.6667, 0.1667, 0.2617], ["H", 0.8333, 0.5, 0.2617], ["H", 0.0, 0.8333, 0.2617], ["H", 1.0, 0.3333, 0.2617], ["Ti", 0.3395, 0.6082, 0.7226], ["O", 0.0063, 0.3278, 0.8548], ["Ti", 0.9653, 0.6313, 0.939], ["O", 0.592, 0.6062, 0.8889], ["Ti", 0.6361, 0.1701, 0.6698], ["O", 0.6188, 0.2831, 0.7739], ["O", 0.1087, 0.6348, 0.6876], ["B", 0.9018, 0.7348, 0.744], ["O", 0.3012, 0.1226, 0.9592], ["O", 0.4046, 0.4223, 0.845], ["O", 0.9802, 0.9489, 0.6497], ["O", 0.2003, 0.1442, 0.6991], ["Ti", 0.2947, 0.0022, 0.8328], ["Ti", 0.6032, 0.3921, 0.9363], ["Ti", 0.2852, 0.6909, 0.8246], ["Ti", 0.5097, 0.1, 0.7798], ["Ti", 0.1446, 0.9838, 0.9419], ["O", 0.4528, 0.9638, 0.9285], ["Ti", 0.4849, 0.5396, 0.8143], ["O", 0.1195, 0.948, 0.9041], ["O", 0.8373, 0.215, 0.6479], ["O", 0.4131, 0.0416, 0.7466], ["O", 0.8708, 0.9395, 0.8442], ["O", 0.8637, 0.5201, 0.6811], ["O", 0.1132, 0.9239, 0.8446], ["O", 0.4794, 0.0001, 0.8168], ["O", 0.687, 0.0975, 0.7751], ["O", 0.2794, 0.841, 0.8513], ["O", 0.3578, 0.1277, 0.7983], ["O", 0.0932, 0.2962, 0.6499], ["O", 0.2717, 0.6197, 0.8626], ["O", 0.1002, 0.684, 0.9029], ["Ti", 0.3714, 0.1289, 0.7173], ["O", 0.4745, 0.3301, 0.9033], ["Ti", 0.0821, 0.2877, 0.8854], ["O", 0.617, 0.1246, 0.8574], ["O", 0.5954, 0.1934, 0.9112], ["O", 0.8732, 0.3329, 0.7418], ["Ti", 0.2717, 0.7856, 0.6767], ["O", 0.1574, 0.3716, 0.9621], ["B", 0.9888, 0.5412, 0.6739], ["O", 0.5194, 0.0226, 0.649], ["O", 0.0007, 0.9986, 0.9592], ["Ti", 0.4273, 0.4451, 0.8838], ["O", 0.6179, 0.4921, 0.7048], ["O", 0.2453, 0.345, 0.7893], ["O", 0.3914, 0.8286, 0.9707], ["O", 0.3841, 0.1375, 0.8587], ["O", 0.8302, 0.6994, 0.6495], ["O", 0.5986, 0.9093, 0.8444], ["Ti", 0.5602, 0.236, 0.8741], ["Ti", 0.0025, 0.3299, 0.9437], ["O", 0.7306, 0.8494, 0.6478], ["Ti", 0.1217, 0.3836, 0.7723], ["O", 0.6722, 0.419, 0.8614], ["O", 0.4909, 0.6113, 0.7391], ["O", 0.2882, 0.1358, 0.646], ["B", 0.7574, 0.0242, 0.7729], ["Ti", 0.217, 0.5966, 0.8994], ["O", 0.688, 0.0392, 0.916], ["O", 0.9599, 0.0984, 0.701], ["O", 0.8566, 0.0647, 0.7509], ["O", 0.7683, 0.6351, 0.751], ["Ti", 0.1692, 0.001, 0.6679], ["B", 0.5821, 0.0654, 0.9185], ["O", 0.0243, 0.5996, 0.8443], ["O", 0.2237, 0.7819, 0.7964], ["O", 0.0187, 0.7244, 0.7493], ["Ti", 0.6875, 0.503, 0.6699], ["O", 0.5157, 0.198, 0.6941], ["Ti", 0.1434, 0.2861, 0.6946], ["O", 0.7011, 0.8762, 0.9608], ["Ti", 0.5805, 0.5124, 0.7434], ["B", 0.3998, 0.8343, 0.9407], ["O", 0.1675, 0.0985, 0.7578], ["Ti", 0.7085, 0.85, 0.8271], ["Ti", 0.8018, 0.3246, 0.7792], ["O", 0.8576, 0.6601, 0.9621], ["O", 0.9858, 0.501, 0.9603], ["Ti", 0.8668, 0.1987, 0.7191], ["O", 0.1935, 0.5647, 0.75], ["O", 0.1671, 0.8467, 0.6481], ["O", 0.157, 0.5265, 0.8054], ["O", 0.7905, 0.3192, 0.82], ["O", 0.7329, 0.9152, 0.7898], ["O", 0.9828, 0.1886, 0.9181], ["O", 0.3784, 0.7693, 0.7067], ["Ti", 0.8149, 0.0043, 0.9342], ["O", 0.1047, 0.1487, 0.8725], ["O", 0.6567, 0.6619, 0.8285], ["Ti", 0.7409, 0.5832, 0.8804], ["O", 0.2662, 0.4328, 0.8977], ["O", 0.9363, 0.515, 0.786], ["O", 0.51, 0.452, 0.783], ["O", 0.3279, 0.7185, 0.648], ["O", 0.5532, 0.5029, 0.6476], ["O", 0.0485, 0.4346, 0.9091], ["Ti", 0.0894, 0.7539, 0.8653], ["Ti", 0.9868, 0.9579, 0.8756], ["O", 0.4289, 0.6713, 0.8101], ["O", 0.8542, 0.1759, 0.9625], ["O", 0.0046, 0.4672, 0.6489], ["O", 0.7812, 0.5235, 0.9159], ["O", 0.126, 0.814, 0.9575], ["O", 0.9624, 0.288, 0.7918], ["O", 0.9079, 0.7379, 0.8732], ["O", 0.6624, 0.3326, 0.6487], ["O", 0.9277, 0.8591, 0.7309], ["O", 0.2837, 0.4646, 0.6965], ["B", 0.841, 0.8315, 0.6512], ["O", 0.4163, 0.2997, 0.7388], ["Ti", 0.0107, 0.0462, 0.7345], ["Ti", 0.1017, 0.6512, 0.7714], ["Ti", 0.9724, 0.4207, 0.8269], ["O", 0.2653, 0.9542, 0.6952], ["O", 0.986, 0.3293, 0.6895], ["O", 0.6572, 0.3119, 0.9622], ["Ti", 0.3229, 0.2443, 0.7745], ["B", 0.5685, 0.0122, 0.8396], ["O", 0.3482, 0.7127, 0.9257], ["B", 0.9743, 0.3177, 0.6585], ["O", 0.8602, 0.9245, 0.9046], ["O", 0.5362, 0.4763, 0.9586], ["O", 0.7048, 0.1196, 0.7008], ["O", 0.1028, 0.2868, 0.7359]]}, "definitions": "The barrier for holes is the channel's valence edge less the insulator's, and that for electrons is the insulator's conduction edge less the channel's. By our own rule, the glass's valence edge passes over one filled level for every 20 anions, which in oxides usually puts it 0.2 to 0.7 eV under the highest, and with nitrogen can put it further. Its conduction edge passes over up to as many empty levels that are spread over fewer than ten atoms.", "run_times": ["r²SCAN and HSE06 on the channel's crystal (4 atoms): 11 s on 16 vCPUs (Intel Xeon).", "melt, quench and vibrations of the glass with PET-MAD, 6 runs (116 atoms): 1,890 to 2,376 s each on 4 vCPUs (AMD EPYC).", "r²SCAN relaxation of the glass in the DFT code, 6 runs (116 atoms): 326 to 930 s each on 16 vCPUs (AMD EPYC, Intel Xeon).", "levels of the glass in the DFT code, once with HSE06 and twice with dielectric-dependent PBE0, 6 runs (116 atoms): 415 to 1,456 s each on 16 vCPUs (AMD EPYC, Intel Xeon).", "melt and quench of the insulator on the channel with PET-MAD, 10 runs (293 atoms): 709 to 2,145 s each on 16 vCPUs (AMD EPYC, Intel Xeon).", "r²SCAN relaxation of the stack in the DFT code, 10 runs (383 atoms): 518 to 871 s each on 16 vCPUs (AMD EPYC, Intel Xeon)."]}